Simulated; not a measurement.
{"formula": "CaPtSi", "space_group": "P2_13", "property": "optical response and colour of a metal", "method": {"name": "r²SCAN", "program": "dft", "known_error": "In our tests on 21 metals, its reflectance near 633 nm missed the measured one by 4 percentage points in the median, but by 19 to 28 in copper, TiN and AuAl₂, and in an earlier test by 38 in VN."}, "notes": ["The spectrum is that of independent particles, without local fields or spin–orbit coupling. The free electrons' damping isn't calculated, but taken as 0.1 eV. The transitions between bands are smeared by 0.1 eV, and their lifetimes, which would smooth peaks and dips, are left out.", "A reflectance is a flat surface's at normal incidence, and the colour is that of its mirror reflection in daylight. They and ε are means over polarisations. The film is free-standing and has that mean ε, and the sunlight is AM1.5G. The sphere is far smaller than the wavelength, and a value for a range is a mean over photon energy. The dip is the lowest clear local minimum from 390 to 750 nm, and its place is only rough.", "The lowest plasmon is taken as the first energy at which ε₁ rises through zero with an ε₂ under 2, or under 5 if that zero is sharp. The strongest peak of energy loss can lie far higher. Over 8 eV ε₁ often grazes zero, so the plasmon can be many eV wide, and another zero could have counted. Its energy hasn't been tested against measurement."], "caution": "The crystal's structure or ground state is in some doubt; see the notes after the results.", "structure": {"cell": {"a": 6.344}, "sites": [["Ca", "4a", 0.1239, 0.1239, 0.1239], ["Pt", "4a", 0.8295, 0.8295, 0.8295], ["Si", "4a", 0.4172, 0.4172, 0.4172]], "relaxed_in": "r²SCAN", "starting_structure": "a calculated one from the Materials Project"}, "values": {"unscreened_plasma_energy_of_free_electrons_eV": 2.86, "lowest_plasmon_eV": 13.36, "interband_onset_eV": null, "reflectance_percent": {"450 nm": 53, "550 nm": 52, "633 nm": 56, "650 nm": 55}, "permittivity_at_633_nm": {"ε1": 2.2, "ε2": 25}, "dip_in_reflectance": {"wavelength_nm": 400, "reflectance_percent": 47}, "interband_ε2": {"0.5 eV": 19, "0.75 eV": 25, "1 eV": 32, "1.25 eV": 26, "1.5 eV": 17, "2 eV": 25, "3 eV": 10, "5 eV": 5.4}, "colour_CIELAB": {"L*": 78, "a*": 3, "b*": 2, "C*": 4}, "sunlight_absorbed_by_an_opaque_piece_percent": 47, "daylight_through_a_10_nm_film_percent": 25, "absorption_of_a_small_sphere_in_water_um2_per_um3": {"400 to 700 nm": 17, "700 to 1350 nm": 5.5}, "mean_interband_ε2_from_800_to_2500_nm": 25}, "ground_state": {"method": "r²SCAN", "program": "dft", "energy_above_hull_meV_per_atom": 0, "magnetic_order": "none"}, "notes_on_the_results": {"notes": ["The mean ε₁ first rises through zero at 0.50 eV, but with an ε₂ of 25 that is too damped to count as a plasmon. The lowest zero that is sharp, or has little loss, is the plasmon at 13.36 eV.", "Up to 8 eV, the mean ε₂ of the transitions between bands has local peaks of 32 at 1.0 eV and 25 at 1.9 eV. It is already over 1 at 0.3 eV, the lowest energy that is looked at, so no onset is given. A clear window, in which it stays under 1 just above the plasmon, is looked for only where the plasmon lies under 5 eV.", "The absorption of a small sphere of it in water has no strong, clear peak between 0.5 and 5 eV, but rises to 73 μm² per μm³ by 5 eV. The sphere's plasmon needs ε₁ near −3.5 and a small ε₂.", "The remaining notes are on the crystal's structure and ground state.", "Only estimates put some other structures of this formula higher, so one may still be lower. They rest partly on a stored DFT result in the DFT code's r²SCAN+rVV10, shifted by a fit to the scale of the DFT code's r²SCAN, and partly on a structure that a learned potential relaxed, and DFT didn't."]}, "run_times": {"this_property": ["r²SCAN single point with independent-particle optics (12 atoms, 250 k-points, 113 empty bands): 9.4 min on 4 vCPUs (AMD EPYC)."]}}